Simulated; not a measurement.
{"formula": "Ag3O4", "space_group": "P2_1/c", "property": "magnetocrystalline anisotropy and orbital moments", "method": {"name": "r²SCAN with spin–orbit coupling, by second variation with a local stand-in for r²SCAN's exchange–correlation kernel in the spins' response", "program": "dft", "known_error": "On 20 ferromagnetic metals in our tests, given their measured structures and orders, it had the measured easy direction for 15 and the anisotropy constant within a factor of two for 10, but another order can reverse its sign."}, "notes": ["These values belong to the calculated collinear order, which may well not be the real one, and another order would have others.", "The finest k-mesh has 1,728 points, with 107 empty bands and a smearing of 0.1 eV.", "An element's sites are numbered as they come in the structure.", "The remaining notes are on the crystal's structure and ground state.", "Without a U, r²SCAN can turn an insulating oxide or halide with moments into a metal.", "r²SCAN can give a metal moments that are too large, or that the real one lacks, and can choose the wrong order."], "caution": "The crystal's structure or ground state is in some doubt; see the notes after the results.", "structure": {"cell": {"a": 3.629, "b": 9.211, "c": 5.679, "beta": 105.58}, "sites": [["Ag", "2a", 0, 0, 0], ["Ag", "4e", 0.2857, 0.1411, 0.5489], ["O", "4e", 0.0472, 0.19, 0.8291], ["O", "4e", 0.476, 0.0466, 0.2732]], "relaxed_in": "r²SCAN", "starting_structure": "a measured one from the Crystallography Open Database"}, "values": {"anisotropy_constant_MJ_per_m3": null}, "ground_state": {"method": "r²SCAN", "program": "dft", "energy_above_hull_meV_per_atom": 45, "magnetic_order": "ferromagnetic", "kind_of_order_is_decided_in_this_method": false}, "notes_on_the_results": {"notes": ["None of the figures below is given as a value, since it is an oxide or a halide that comes out as a metal, which is often false and then spoils the anisotropy.", "Spin–orbit coupling is added to the collinear state by second variation. In r²SCAN the spin moments within atomic spheres are Ag2 0.11, O1 0.05, O2 0.10 μB. The net spin moment gives μ₀M = 0.07 T.", "The easiest direction comes out as [1 0 0.23]. Spins along [−0.16 0 1] cost 0.0134 meV per magnetic atom more, and along b, the hardest, 0.0644. The barrier between the first two is K = 0.047 MJ/m³, to within about 0.012 from the k-points and their smearing.", "Orbital moments within atomic spheres, in second variation, with the spins along [1 0 0.23] and then along [−0.16 0 1], and positive where parallel to the atom's spin: Ag2 0.018 and 0.006 μB.", "The remaining notes are on the crystal's structure and ground state.", "The magnetic order is undecided, since the lowest states are too close to rank with confidence."]}, "run_times": {"this_property": ["r²SCAN single point with force-theorem magnetic anisotropy, 2 runs (14 atoms, 216 k-points, spin-polarised): 63 s and 3.7 min (1,728-point k-mesh for the non-self-consistent bands) on 16 vCPUs (AMD EPYC).", "pymatgen, Ewald sums of magnetic dipoles: 1 s on 4 vCPUs (AMD EPYC).", "Together these used 76 vCPU-minutes."]}}